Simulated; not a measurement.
{"formula": "V4Al5", "space_group": "C2/m", "property": "Bader charges", "method": {"name": "r²SCAN, with Bader's analysis of the density", "program": "our DFT code", "known_error": "In our tests on over 100 crystals, our DFT code's and VASP's mean charges of an element differed by 0.01 e in the median, and by about 0.3 e at most, in perchlorates, where our DFT code's match a calculation with all the electrons."}, "notes": ["Sites are numbered by element in the order of the structure's list, and are given only where an element's atoms differ by 0.05 e or more.", "A Bader charge is not an oxidation state: in a salt it's usually smaller, and in an alloy it also counts how the atoms share the space.", "Our own script averages the atoms' charges, and gives any maximum of the density on a bond between two like atoms of a non-metal or metalloid to those atoms.", "Electrons between the atoms, as in an electride, count as an atom's unless the density has a maximum there.", "The remaining notes are on the crystal's structure and ground state.", "r²SCAN can give a metal moments that are too large, or that the real one lacks, and can choose the wrong order.", "r²SCAN's large moments on V made several metals' volumes over 5% too large in our tests."], "caution": "The crystal's structure or ground state is in some doubt; see the notes after the results.", "structure": {"cell": {"a": 9.504, "b": 3.36, "c": 8.817, "beta": 109.51}, "sites": [["V", "4i", 0.0113, 0, 0.3366], ["V", "4i", 0.3475, 0, 0.7787], ["Al", "2a", 0, 0, 0], ["Al", "4i", 0.3306, 0, 0.1211], ["Al", "4i", 0.3318, 0, 0.4388]], "relaxed_in": "r²SCAN", "starting_structure": "a calculated one from the Alexandria database"}, "values": {"mean_charges_e": {"V": 0.08, "Al": -0.06}, "charges_of_unlike_sites_e": {"Al1": -0.15, "Al2": -0.08, "Al3": 0.0}, "mean_basin_volumes_Å3": {"V": 14.3, "Al": 15.1}}, "ground_state": {"method": "r²SCAN", "program": "our DFT code", "energy_above_hull_meV_per_atom": 68, "magnetic_order": "antiferromagnetic"}, "notes_on_the_results": {"notes": ["The remaining notes are on the crystal's structure and ground state.", "Against the structure on which the magnetic orders were first compared, the lowest one's relaxation strains the crystal by up to 2.7% and shifts atoms by up to 0.08 Å."]}, "run_times": {"this_property": ["Our DFT code, r²SCAN single point with Bader charges (18 atoms, 360 k-points, spin-polarised): 2.6 min on 16 vCPUs (Intel Xeon)."]}}